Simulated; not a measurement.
{"formula": "In7AlAs8", "space_group": "F-43m", "property": "point defect", "of": {"defect": "In on Al's site"}, "method": {"name": "DD-RSH-CAM supercell at one k-point, with the atoms held where r²SCAN+rVV10 left them after a search in PBEsol, and corrected for its size", "program": "VASP 6.6.1, with our DFT code for the band gap and the permittivities, and pydefect 0.10.1 for the correction", "known_error": "This sort of defect wasn't checked systematically, but donors' levels deeper than 0.1 eV were 0.4 eV from measured ones on average, and anion vacancies' 0.2 eV."}, "notes": ["Those differ slightly, which adds to the error of any difference between the runs, and can by itself fail a check.", "An electron that might trap itself beside it wasn't sought. Only the nearest neighbours are listed, so longer bonds may be left out."], "caution": "Some of these results are doubtful; see the notes after them.", "structure": {"cell": {"a": 12.055}, "sites": [["In", "4a", 0, 0, 0], ["In", "24g", 0.0007, 0.25, 0.25], ["Al", "4b", 0.5, 0.5, 0.5], ["As", "16e", 0.3804, 0.3804, 0.3804], ["As", "16e", 0.875, 0.875, 0.875]], "relaxed_in": "r²SCAN+rVV10", "starting_structure": "an ordered model of a disordered alloy, made by putting other elements into a structure from the Materials Project or the Crystallography Open Database and relaxing it with the learned potential PET-OMat"}, "values": {"host_band_gap_eV": 0.78, "stable_charges": [0], "transition_levels": []}, "ground_state": {"method": "r²SCAN+rVV10", "program": "our DFT code", "energy_above_hull_meV_per_atom": 8, "magnetic_order": "none"}, "notes_on_the_results": {"notes": ["Charges from +2 to −2 were calculated, in a supercell of 64 atoms whose images lie 12.1 Å apart. There, at one mean-value k-point, away from Γ, VASP relaxed twelve defect structures with PBEsol, and then, with r²SCAN+rVV10, the best at each charge that the defect held. A relaxation stops, often at its first step in the second functional, once it is predicted to gain under 4 meV more in the first or 8 meV in the second, and that gain is counted. One that runs out of steps may have up to 50 meV left. The size correction (after Kumagai and Oba) uses a static permittivity of 13.7, from our DFT code's perturbation theory with r²SCAN. That functional gives this crystal a direct gap of only 0.43 eV, so the permittivity is a rough one, from a coarse k-mesh that avoids the points of high symmetry.", "VASP then ran DD-RSH-CAM on one of the defect's structures and on the perfect cell, with the atoms held. Those are the states that were stable in r²SCAN or might become so, and the hybrid hasn't tested any other charge. The valence-band top is the perfect cell's highest level, moved by r²SCAN's step from its k-point to the true top, and the gap of 0.8 eV is DD-RSH-CAM's by our DFT code. DD-RSH-CAM's share of exact exchange falls from 100% at short range to 8% at long range, which is the inverse of the crystal's electronic permittivity, and is half way between at 0.4 Å.", "The defect is neutral at every Fermi level, with no level found in the gap. No positive state was found to be stable in the gap. No negative state was found to be stable in the gap.", "Counting from the valence-band top, the study from r²SCAN+rVV10's energies, in HSE06's gap of 0.7 eV, has no level in the gap.", "At a charge of 0, it has 4 As at 2.65 Å, where Al had 4 As at 2.50 Å.", "The remaining notes are on the crystal's structure and ground state.", "In r²SCAN+rVV10, a gap as narrow as this crystal's is often half the real one, or less."]}, "run_times": {"this_property": ["Our DFT code, r²SCAN DFPT permittivity and Born charges with their ground state (16 atoms, 5×5×5 k-mesh, 5×5×5 k-mesh for the density and further k-points of its own for the field's response): 87 s on 16 vCPUs (AMD EPYC).", "Our DFT code, RPA@r²SCAN dielectric matrix at one q-point with its ground state (16 atoms, 1 k-point, 1,827 empty bands, 150 eV screening cutoff): 40 s on 16 vCPUs (AMD EPYC).", "Our DFT code, DD-RSH-CAM single point (16 atoms, 4×4×4 k-mesh): 1.8 min on 16 vCPUs (AMD EPYC).", "Our DFT code, r²SCAN single point, 2 runs (16 atoms): 6 s (3×3×3 k-mesh) and 12 s (5×5×5 k-mesh) on 4 vCPUs (AMD EPYC).", "Our DFT code, r²SCAN single point with band energies (16 atoms, 4×4×4 k-mesh, bands at 32 k-points): 15 s on 16 vCPUs (AMD EPYC).", "Our DFT code, r²SCAN single point with band energies, 2 runs (16 atoms, 4×4×4 k-mesh): 10 s (bands at 2 k-points) and 15 s (bands at 4 k-points) on 4 vCPUs (AMD EPYC).", "Our DFT code, HSE06 single point (16 atoms, 4×4×4 k-mesh): 91 s on 16 vCPUs (AMD EPYC).", "Our DFT code, r²SCAN DFPT permittivity and Born charges with their ground state (16 atoms, 3×3×3 k-mesh): 1.9 min on 16 vCPUs (AMD EPYC).", "Our DFT code, r²SCAN DFPT Γ-point phonons with their ground state (16 atoms, 3×3×3 k-mesh): 11 min on 16 vCPUs (AMD EPYC).", "pydefect, finite-size charge corrections, 11 runs: 3 s each on 4 vCPUs, summing to 33 s.", "Its runs, timed or not, include those on the perfect crystal, and the semilocal search for the defect's structures."]}}